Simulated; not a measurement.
{"series": "Core levels after adsorption of the secondary amines on bare Ru(0001)", "what_changes": "the alkyl groups", "about": "These values are gathered from the members' own records, and the series may have further members that aren't given here. A pair of members is compared in the methods that have both. The methods disagree on it if two put it in opposite orders, each by more than any stated margin, and it's otherwise too close to tell if one is within that margin. Signs are counted likewise. A percentage is null where the mean size is within the margin. Agreement between methods doesn't show that they're right.", "quantities": [{"quantity": "N 1s binding energy from the Fermi level, in eV", "methods_and_checks": ["Plane-wave PAW DFT in VASP 6.6.1, as the difference of total energies with and without a core hole, corrected on a surface for the hole's periodic images. Each functional takes the same structure, which r²SCAN+rVV10 in our DFT code relaxed, mostly from a learned potential's proposal. Each element's binding energies are tied to one measured line, so the functionals' agreement on their size shows little, and it's their changes between members that test them. The runs have a frozen core, and on our test molecules r²SCAN's 2p shifts of Al, Si, P and S were on average 6 to 7% larger than all-electron PySCF's, by up to 0.6 eV, and some metals' were off by as large a share or more. A small shift whose initial- and final-state parts nearly cancel can be off by a larger one. A member with unlike atoms of an element gives the sort that its note names. Unless the quantity names an element, that atom can be of another element from one member to the next, as the one that binds comes first. Outside metals each face has its own zero, its vacuum level, so a change of binding energy between faces includes that of their potentials, and spectra wouldn't show it as it stands. Members can differ in their site and coverage, and their own records have the known errors."], "members": [{"member": "HNMe2", "note": "1s of N in HNMe2, bonded to H and 2 C, and to Ru of the surface; its sort is unchecked against measurements", "r²SCAN": 399.89, "RPBE": 399.91, "PBEsol": 399.92}, {"member": "HNEtMe", "note": "1s of N in HNEtMe, bonded to H and 2 C, and to Ru of the surface; its sort is unchecked against measurements", "r²SCAN": 399.73, "RPBE": 399.74, "PBEsol": 399.76}, {"member": "HNEt2", "note": "1s of N in HNEt2, bonded to H and 2 C, and to Ru of the surface; its sort is unchecked against measurements", "r²SCAN": 399.61, "RPBE": 399.64, "PBEsol": 399.65}], "agreement": {"margin": 0.1, "all methods": {"on_each_member's_sign": {"agree": 3, "disagree": 0}, "on_each_pair's_order": {"agree": 2, "disagree": 0, "too_close_to_tell": 1}}, "RPBE against r²SCAN": {"on_each_member's_sign": {"agree": 3, "disagree": 0}, "on_each_pair's_order": {"agree": 2, "disagree": 0, "too_close_to_tell": 1}, "mean_difference": 0.02, "mean_absolute_difference_as_percent_of_the_mean_size": 0.0, "mean_absolute_difference_in_changes_between_members_as_percent_of_their_mean_size": 7.1}, "PBEsol against r²SCAN": {"on_each_member's_sign": {"agree": 3, "disagree": 0}, "on_each_pair's_order": {"agree": 3, "disagree": 0}, "mean_difference": 0.0333, "mean_absolute_difference_as_percent_of_the_mean_size": 0.0, "mean_absolute_difference_in_changes_between_members_as_percent_of_their_mean_size": 3.6}}}, {"quantity": "shift of the named atom's line from the free molecule's, in eV", "methods_and_checks": ["Plane-wave PAW DFT in VASP 6.6.1, as the difference of total energies with and without a core hole, corrected on a surface for the hole's periodic images. Each functional takes the same structure, which r²SCAN+rVV10 in our DFT code relaxed, mostly from a learned potential's proposal. Each element's binding energies are tied to one measured line, so the functionals' agreement on their size shows little, and it's their changes between members that test them. The runs have a frozen core, and on our test molecules r²SCAN's 2p shifts of Al, Si, P and S were on average 6 to 7% larger than all-electron PySCF's, by up to 0.6 eV, and some metals' were off by as large a share or more. A small shift whose initial- and final-state parts nearly cancel can be off by a larger one. A member with unlike atoms of an element gives the sort that its note names. Unless the quantity names an element, that atom can be of another element from one member to the next, as the one that binds comes first. Outside metals each face has its own zero, its vacuum level, so a change of binding energy between faces includes that of their potentials, and spectra wouldn't show it as it stands. Members can differ in their site and coverage, and their own records have the known errors."], "members": [{"member": "HNMe2", "note": "1s of N in HNMe2, bonded to H and 2 C, and to Ru of the surface; counted from free HNMe2's N bonded to H and 2 C; its sort is unchecked against measurements", "r²SCAN": 0.08, "RPBE": -0.06, "PBEsol": 0.13}, {"member": "HNEtMe", "note": "1s of N in HNEtMe, bonded to H and 2 C, and to Ru of the surface; counted from free HNEtMe's N bonded to H and 2 C; its sort is unchecked against measurements", "r²SCAN": 0.13, "RPBE": 0.0, "PBEsol": 0.2}, {"member": "HNEt2", "note": "1s of N in HNEt2, bonded to H and 2 C, and to Ru of the surface; counted from free HNEt2's N bonded to H and 2 C; its sort is unchecked against measurements", "r²SCAN": 0.22, "RPBE": 0.1, "PBEsol": 0.29}], "agreement": {"margin": 0.1, "all methods": {"on_each_member's_sign": {"agree": 0, "disagree": 0, "too_close_to_tell": 3}, "on_each_pair's_order": {"agree": 1, "disagree": 0, "too_close_to_tell": 2}}, "RPBE against r²SCAN": {"on_each_member's_sign": {"agree": 0, "disagree": 0, "too_close_to_tell": 3}, "on_each_pair's_order": {"agree": 1, "disagree": 0, "too_close_to_tell": 2}, "mean_difference": -0.13, "mean_absolute_difference_as_percent_of_the_mean_size": 90.7, "mean_absolute_difference_in_changes_between_members_as_percent_of_their_mean_size": null}, "PBEsol against r²SCAN": {"on_each_member's_sign": {"agree": 2, "disagree": 0, "too_close_to_tell": 1}, "on_each_pair's_order": {"agree": 1, "disagree": 0, "too_close_to_tell": 2}, "mean_difference": 0.0633, "mean_absolute_difference_as_percent_of_the_mean_size": 44.2, "mean_absolute_difference_in_changes_between_members_as_percent_of_their_mean_size": null}}}, {"quantity": "C 1s binding energy from the Fermi level, in eV", "methods_and_checks": ["Plane-wave PAW DFT in VASP 6.6.1, as the difference of total energies with and without a core hole, corrected on a surface for the hole's periodic images. Each functional takes the same structure, which r²SCAN+rVV10 in our DFT code relaxed, mostly from a learned potential's proposal. Each element's binding energies are tied to one measured line, so the functionals' agreement on their size shows little, and it's their changes between members that test them. The runs have a frozen core, and on our test molecules r²SCAN's 2p shifts of Al, Si, P and S were on average 6 to 7% larger than all-electron PySCF's, by up to 0.6 eV, and some metals' were off by as large a share or more. A small shift whose initial- and final-state parts nearly cancel can be off by a larger one. A member with unlike atoms of an element gives the sort that its note names. Unless the quantity names an element, that atom can be of another element from one member to the next, as the one that binds comes first. Outside metals each face has its own zero, its vacuum level, so a change of binding energy between faces includes that of their potentials, and spectra wouldn't show it as it stands. Members can differ in their site and coverage, and their own records have the known errors."], "members": [{"member": "HNMe2", "note": "1s of C in HNMe2, bonded to 3 H and N; its sort is unchecked against measurements", "r²SCAN": 285.58, "RPBE": 285.55, "PBEsol": 285.44}, {"member": "HNEtMe", "note": "1s of C in HNEtMe, bonded to 3 H and N; its sort is unchecked against measurements", "r²SCAN": 285.61, "RPBE": 285.57, "PBEsol": 285.46}, {"member": "HNEt2", "note": "1s of C in HNEt2, bonded to 2 H, N and C; its sort is unchecked against measurements", "r²SCAN": 285.6, "RPBE": 285.57, "PBEsol": 285.5}], "agreement": {"margin": 0.1, "all methods": {"on_each_member's_sign": {"agree": 3, "disagree": 0}, "on_each_pair's_order": {"agree": 0, "disagree": 0, "too_close_to_tell": 3}}, "RPBE against r²SCAN": {"on_each_member's_sign": {"agree": 3, "disagree": 0}, "on_each_pair's_order": {"agree": 0, "disagree": 0, "too_close_to_tell": 3}, "mean_difference": -0.0333, "mean_absolute_difference_as_percent_of_the_mean_size": 0.0, "mean_absolute_difference_in_changes_between_members_as_percent_of_their_mean_size": null}, "PBEsol against r²SCAN": {"on_each_member's_sign": {"agree": 3, "disagree": 0}, "on_each_pair's_order": {"agree": 0, "disagree": 0, "too_close_to_tell": 3}, "mean_difference": -0.13, "mean_absolute_difference_as_percent_of_the_mean_size": 0.0, "mean_absolute_difference_in_changes_between_members_as_percent_of_their_mean_size": null}}}, {"quantity": "shift from the substrate's own line, of a surface atom that the species has changed, in eV", "methods_and_checks": ["Plane-wave PAW DFT in VASP 6.6.1, as the difference of total energies with and without a core hole, corrected on a surface for the hole's periodic images. Each functional takes the same structure, which r²SCAN+rVV10 in our DFT code relaxed, mostly from a learned potential's proposal. Each element's binding energies are tied to one measured line, so the functionals' agreement on their size shows little, and it's their changes between members that test them. The runs have a frozen core, and on our test molecules r²SCAN's 2p shifts of Al, Si, P and S were on average 6 to 7% larger than all-electron PySCF's, by up to 0.6 eV, and some metals' were off by as large a share or more. A small shift whose initial- and final-state parts nearly cancel can be off by a larger one. A member with unlike atoms of an element gives the sort that its note names. Unless the quantity names an element, that atom can be of another element from one member to the next, as the one that binds comes first. Outside metals each face has its own zero, its vacuum level, so a change of binding energy between faces includes that of their potentials, and spectra wouldn't show it as it stands. Members can differ in their site and coverage, and their own records have the known errors."], "members": [{"member": "HNMe2", "note": "3d5/2 of surface Ru bonded to 9 Ru, and to N of the species; its sort is unchecked against measurements", "r²SCAN": -0.16, "RPBE": -0.17, "PBEsol": -0.14}, {"member": "HNEtMe", "note": "3d5/2 of surface Ru bonded to 9 Ru, and to N of the species; its sort is unchecked against measurements", "r²SCAN": -0.18, "RPBE": -0.18, "PBEsol": -0.14}, {"member": "HNEt2", "note": "3d5/2 of surface Ru bonded to 9 Ru, and to N of the species; its sort is unchecked against measurements", "r²SCAN": -0.18, "RPBE": -0.18, "PBEsol": -0.15}], "agreement": {"margin": 0.1, "all methods": {"on_each_member's_sign": {"agree": 3, "disagree": 0}, "on_each_pair's_order": {"agree": 0, "disagree": 0, "too_close_to_tell": 3}}, "RPBE against r²SCAN": {"on_each_member's_sign": {"agree": 3, "disagree": 0}, "on_each_pair's_order": {"agree": 0, "disagree": 0, "too_close_to_tell": 3}, "mean_difference": -0.00333, "mean_absolute_difference_as_percent_of_the_mean_size": 1.9, "mean_absolute_difference_in_changes_between_members_as_percent_of_their_mean_size": null}, "PBEsol against r²SCAN": {"on_each_member's_sign": {"agree": 3, "disagree": 0}, "on_each_pair's_order": {"agree": 0, "disagree": 0, "too_close_to_tell": 3}, "mean_difference": 0.03, "mean_absolute_difference_as_percent_of_the_mean_size": 17.3, "mean_absolute_difference_in_changes_between_members_as_percent_of_their_mean_size": null}}}]}